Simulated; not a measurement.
{"formula": "FePt5As", "space_group": "P4/mmm", "property": "magnetocrystalline anisotropy and orbital moments", "method": {"name": "r²SCAN with spin–orbit coupling, in the projected form, by second variation, summed by tetrahedra", "program": "dft", "known_error": "On 20 ferromagnetic metals in our tests, given their measured structures and orders, it had the measured easy direction for 16 and the anisotropy constant within a factor of two for 10, but another order can reverse its sign. r²SCAN has no unique form for spins that can tilt. On 60 random magnets with small cells, in the DFT code but with smearing, older PAW data and coarser k-meshes, the spin–orbit part in its multicollinear form, which we trust less, differed from the projected form's by a median of 21%, and had the other sign for 6. In the projected form, second variation came within 10% of self-consistent runs for 56 of the 58 of those that had both."}, "notes": ["In the calculated order, spins are opposed in half of the Fe–Fe pairs at 3.93 Å and in all at 5.56 Å. The real crystal's pattern can be another.", "With so heavy an element, second variation can be a third off a self-consistent result.", "The anisotropy is for 0 K, and includes the dipolar energy. We haven't tested the orbital moments against measurements.", "An element's sites are numbered as they come in the structure.", "The remaining notes are on the crystal's structure and ground state.", "r²SCAN puts the magnetic metals Cr, Fe and Co too low in energy beside many of their compounds, so one that has been made can seem unstable, most of all where that element is among its competing phases.", "r²SCAN can give a metal moments that are too large, or that the real one lacks, and can choose the wrong order."], "structure": {"cell": {"a": 3.933, "c": 7.073}, "sites": [["Fe", "1a", 0, 0, 0], ["Pt", "1c", 0.5, 0.5, 0], ["Pt", "4i", 0, 0.5, 0.2728], ["As", "1d", 0.5, 0.5, 0.5]], "relaxed_in": "r²SCAN", "starting_structure": "a calculated one, made by putting other elements into a structure from the Materials Project or the Crystallography Open Database and relaxing it with the learned potential PET-OMat"}, "values": {"anisotropy_constant_MJ_per_m3": 1.5, "anisotropy_energy_meV_per_magnetic_atom": 1.0, "easy_axis": "b", "hard_axis": "a", "direction_is_clear_of_the_k_point_error": true, "orbital_moments_μB": {"spins along b": {"Fe": 0.044, "Pt2": 0.038}, "spins along c": {"Fe": 0.031, "Pt2": 0.027}}}, "ground_state": {"method": "r²SCAN", "program": "dft", "energy_above_hull_meV_per_atom": 18, "magnetic_order": "antiferromagnetic"}, "notes_on_the_results": {"notes": ["Spin–orbit coupling is added to the collinear state by second variation. In r²SCAN the spin moments within atomic spheres are Fe ±3.69; Pt2 ±0.11 and 0.00 μB.", "The easiest direction is b. Spins along c cost 1.02 meV per magnetic atom more, and along a, the hardest, 4.40. The barrier between the first two is K = 1.50 MJ/m³, to within about 0.13 from the k-points and how they are summed. The order has less symmetry than the crystal, and this is for the domain whose spins are reversed by the shortest step along b and kept by that along a.", "In meV per magnetic atom, the energy along c less that along b is made of +0.89 from spin–orbit coupling in second variation with smearing, +0.18 from removing the smearing and −0.05 from the dipolar fields between the atoms (without a sample's shape). Half the change in each element's spin–orbit energy is Fe +0.22, Pt +0.55, As +0.01. That splits what two elements cause together equally between them, and would add up to the first part if second order were exact.", "Orbital moments are means over a site's atoms, projected on orthogonalised (Löwdin) atomic orbitals, in second variation, and positive where parallel to the atom's spin.", "The dipolar part is summed over the spin density of the run without spin–orbit coupling. It leaves out each atom's field on itself, taking an atom to be all the points that lie nearest to it.", "In its projected form, r²SCAN sees the spin density only along the direction that is being tested, so a tilt of the spins away from that direction has no exchange field.", "The finest k-mesh has 6,750 points. The directions' energies are summed on it by tetrahedra, which have no smearing but converge more slowly with the k-mesh. The density, the spin and orbital moments and the elements' shares have a Gaussian smearing of 0.1 eV. The PAW data and the cutoff, of 627 eV, are the defaults of the DFT code."]}, "run_times": {"this_property": ["r²SCAN single point (14 atoms, 250 k-points, spin-polarised): 42 s on 8 vCPUs (Intel Xeon).", "NumPy and SciPy, dipolar sum over the spin density: 6 s on 8 vCPUs (Intel Xeon).", "r²SCAN single point with force-theorem magnetic anisotropy, continued from the converged state, 2 runs (14 atoms, 250 k-points, spin-polarised): 7.7 min (2,000-point k-mesh for the non-self-consistent bands) and 17 min (6,750-point k-mesh for the non-self-consistent bands) on 8 vCPUs (Intel Xeon).", "Together these used 3.4 vCPU-hours."]}}